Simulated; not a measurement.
{"formula": "SrV(PO4)2", "space_group": "C2/m", "property": "a calculation that gave no result", "of": {"calculation": "magnetocrystalline anisotropy", "settings": {"functional": "r2SCAN", "self-consistent": false}}, "method": {"name": "magnetocrystalline anisotropy, for the crystal as relaxed in r²SCAN+U (U = 1 eV on V)", "program": "dft"}, "notes": ["The remaining notes are on the crystal's structure and ground state.", "r²SCAN+U can choose the wrong magnetic order, or give one to a crystal that really has none.", "A U can give moments to a compound with one d electron that really has none, as it does the metal SrVO₃, and VO₂, whose ions really pair."], "structure": {"cell": {"a": 7.96, "b": 5.2, "c": 7.368, "beta": 94.61}, "sites": [["Sr", "2a", 0, 0, 0], ["V", "2c", 0, 0, 0.5], ["P", "4i", 0.3688, 0, 0.7158], ["O", "4i", 0.2277, 0, 0.5579], ["O", "4i", 0.3055, 0, 0.903], ["O", "8j", 0.0242, 0.2558, 0.3071]], "relaxed_in": "r²SCAN+U (U = 1 eV on V)", "starting_structure": "a calculated one from the Open Quantum Materials Database"}, "ground_state": {"method": "r²SCAN+U", "program": "dft", "energy_above_hull_meV_per_atom": 0, "magnetic_order": "antiferromagnetic"}, "notes_on_the_results": {"notes": ["The anisotropy is not settled, since second variation couldn't be solved, and self-consistent runs alone aren't made for an order of so low a symmetry. The finest k-mesh has 45 points, with a smearing of 0.05 eV."]}, "run_times": {"this_calculation": ["r²SCAN single point with force-theorem magnetic anisotropy, stopped by an error (24 atoms, 45 k-points, spin-polarised): 50 s on 16 vCPUs (AMD EPYC).", "r²SCAN single point (24 atoms, 45 k-points, spin-polarised): 18 s on 16 vCPUs (AMD EPYC).", "pymatgen, Ewald sums of magnetic dipoles: 2 s on 4 vCPUs (AMD EPYC).", "Together these used 18 vCPU-minutes."]}}